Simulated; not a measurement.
{"formula": "Sr2HfSe4", "space_group": "Pbam", "property": "spin–orbit splittings at the band edges", "method": {"name": "r²SCAN with spin–orbit coupling", "program": "dft", "known_error": "In our tests on 11 semiconductors with no atom heavier than tellurium, r²SCAN's split-off energies were typically 5% under the measured ones (in Carrier and Wei, arXiv:cond-mat/0403409), while its gaps are usually too narrow, and its spin splittings have had only one test against measurement (Sakano et al., arXiv:1205.3005)."}, "notes": ["The bands, and so the gap, were made self-consistent with spin–orbit coupling, with no atom moved.", "The crystal has an inversion, which with time reversal keeps every level twofold, so no band's spins are split.", "The remaining notes are on the crystal's structure and ground state.", "The gap in r²SCAN+rVV10 is typically 20 to 30% too narrow, by our tests."], "caution": "Some of these results are doubtful; see the notes after them.", "values": {"r²SCAN_gap_without_the_coupling_eV": 1.37, "r²SCAN_gap_with_the_coupling_eV": 1.31, "valence_top_at": "Γ", "conduction_bottom_at": "Γ", "valence_spin_splitting_meV": 0, "valence_spin_splitting_coefficient_α_eV_Å": 0, "conduction_spin_splitting_meV": 0, "conduction_spin_splitting_coefficient_α_eV_Å": 0}, "structure": {"cell": {"a": 7.635, "b": 12.355, "c": 4.138}, "sites": [["Sr", "4g", 0.0924, 0.3196, 0], ["Hf", "2b", 0, 0, 0.5], ["Se", "4g", 0.2235, 0.051, 0], ["Se", "4h", 0.1213, 0.8011, 0.5]], "relaxed_in": "r²SCAN+rVV10", "starting_structure": "a calculated one from the Alexandria database"}, "ground_state": {"method": "r²SCAN+rVV10", "program": "dft", "energy_above_hull_meV_per_atom": 39, "magnetic_order": "none"}, "notes_on_the_results": {"notes": ["Without the coupling, the valence edge at Γ has three levels within 405 meV. With it, the second pair of levels there lies 326 meV lower than the first, and the third 629 meV lower. The closest fit to one threefold level has a split-off energy of 372 meV. That doesn't count as a value, since levels so far apart may be unrelated, and fit by chance.", "Without the coupling, the conduction edge isn't a threefold level that lies clear of the other bands, so it gets no split-off energy."]}, "run_times": {"this_property": ["r²SCAN single point, 2 runs (14 atoms): 15 s (30 k-points) and 27 s (135 k-points) on 4 vCPUs (AMD EPYC).", "r²SCAN single point with band energies (14 atoms, 30 k-points, bands at 66 k-points): 17 s on 16 vCPUs (AMD EPYC).", "r²SCAN single point with band energies (14 atoms, 30 k-points, bands at 15 k-points): 20 s on 4 vCPUs (AMD EPYC).", "r²SCAN+SOC single point with band energies (14 atoms, 30 k-points, with a search for the band edges over many further k-points): 31 s on 16 vCPUs (AMD EPYC).", "Together these used 17 vCPU-minutes."]}}